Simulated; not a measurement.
{"formula": "Hf2FeB2", "space_group": "Cmmm", "property": "plasma frequency and Fermi velocity", "method": {"name": "r²SCAN", "program": "The DFT code and BoltzTraP2 26.3.1", "known_error": "In our tests on 28 metals, its plasma frequencies missed the measured ones by 13% in the median and were mostly too high, most of all in the magnets Fe and FeSn, at 1.7 and 2.6 times the measured."}, "notes": ["BoltzTraP2 interpolated the bands from 290 irreducible k-points. The sums over the Fermi surface are at 300 K, without spin–orbit coupling. The plasma frequency is Drude's, unscreened. All electrons are taken to have one mean free path λ, which isn't calculated. Correlations that make electrons heavier are left out.", "These are the figures of the magnetic order that is given, and can change much with that order.", "The remaining notes are on the crystal's structure and ground state.", "r²SCAN puts the magnetic metals Cr, Fe and Co too low in energy beside many of their compounds, so one that has been made can seem unstable, most of all where that element is among its competing phases.", "r²SCAN can give a metal moments that are too large, or that the real one lacks, and can choose the wrong order."], "values": {"plasma_frequency_eV": 4.04, "rms_fermi_velocity_1e5_m_per_s": 4.31, "resistivity_times_mean_free_path_1e-16_ohm_m2": 13.9, "lowest_plasma_frequency_eV": 2.63, "highest_plasma_frequency_eV": 4.7, "resistivity_times_mean_free_path_along_best_axis_1e-16_ohm_m2": 10.2, "resistivity_times_mean_free_path_along_worst_axis_1e-16_ohm_m2": 30.2}, "structure": {"cell": {"a": 3.164, "b": 11.563, "c": 3.373}, "sites": [["Hf", "4i", 0, 0.1318, 0], ["Fe", "2c", 0.5, 0, 0.5], ["B", "4j", 0, 0.2908, 0.5]], "relaxed_in": "r²SCAN", "starting_structure": "a calculated one from the Open Quantum Materials Database"}, "ground_state": {"method": "r²SCAN", "program": "dft", "energy_above_hull_meV_per_atom": 76, "magnetic_order": "antiferromagnetic"}, "notes_on_the_results": {"notes": ["The plasma frequency is 4.70 eV along a, 4.46 along c and 2.63 along b, with a root mean square of 4.04. On their own k-mesh, these sums have 0.41 states per eV and atom at the Fermi level.", "The resistivity times λ is 10.2 × 10⁻¹⁶ Ω m² along a, 11.9 along c and 30.2 along b, with a harmonic mean of 13.9."]}, "run_times": {"this_property": ["r²SCAN single point with band energies, 3 runs (10 atoms, 864 k-points, spin-polarised): from 19 s (bands at 120 k-points) to 30 s (bands at 290 k-points) on 16 vCPUs (AMD EPYC), summing to 78 s.", "BoltzTraP2, band interpolation and Boltzmann transport, 2 runs (10 atoms, 12 bands): 6 s (120 irreducible k-points) and 7 s (290 irreducible k-points) on 4 vCPUs (AMD EPYC).", "Together these used 22 vCPU-minutes."]}}